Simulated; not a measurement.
{"formula": "SrLuCuS3", "space_group": "Cmcm", "property": "point defect", "of": {"defect": "La on Sr's site"}, "method": {"name": "r²SCAN supercell at one k-point, searched from several starting structures in PBEsol, corrected for its size, and set against HSE06's band edges", "program": "VASP 6.6.1, with our DFT code for the band edges and the permittivity, and pydefect 0.10.1 for the correction"}, "notes": ["Charges from +1 to −1 were calculated, in a supercell of 60 atoms whose images lie 10.0 Å apart. There, at one mean-value k-point, away from Γ, VASP relaxed eleven defect structures with PBEsol, and then, with r²SCAN, the best at each charge that the defect held. A relaxation stops, often at its first step in the second functional, once it is predicted to gain under 4 meV more in the first or 8 meV in the second, and that gain is counted. One that runs out of steps may have up to 50 meV left. The size correction (after Kumagai and Oba) uses a static permittivity of 11.7 to 17.7 by axis.", "Only the nearest neighbours are listed, so longer bonds may be left out.", "The remaining notes are on the crystal's structure and ground state.", "r²SCAN puts Cu's and Ag's filled d levels too high, so such a compound's gap is typically 0.6 to 1.1 eV too narrow, and can close."], "caution": "Some of these results are doubtful; see the notes after them.", "structure": {"cell": {"a": 3.889, "b": 12.977, "c": 10.01}, "sites": [["Sr", "4c", 0, 0.2518, 0.25], ["Lu", "4a", 0, 0, 0], ["Cu", "4c", 0, 0.5283, 0.25], ["S", "4c", 0, 0.9256, 0.25], ["S", "8f", 0, 0.3653, 0.5648]], "relaxed_in": "r²SCAN", "starting_structure": "a measured one from the Crystallography Open Database"}, "values": {"host_band_gap_eV": 2.27, "stable_charges": [1, 0], "transition_levels": [{"charges": "+1/0", "above_valence_band_eV": 2.23, "below_conduction_band_eV": 0.04, "kind": "shallow donor"}], "formation_energy_with_fermi_level_at_valence_band_top_eV": {"+1": -1.06, "0": 1.17}, "formation_energy_with_fermi_level_in_mid_gap_eV": 0.07, "growth_for_these_energies": {"favours_the_defect": "most", "chemical_potentials_from_elements_at_0_K_eV": {"La": -4.65, "Sr": -3.94}, "in_equilibrium_with": ["elemental Cu", "solid LaLuS₃ (structure by analogy)"]}}, "ground_state": {"method": "r²SCAN", "program": "our DFT code", "energy_above_hull_meV_per_atom": 0, "magnetic_order": "none"}, "notes_on_the_results": {"notes": ["Aligned by the mean electrostatic potential, HSE06's valence-band top lies 0.62 eV below r²SCAN's, and its conduction-band bottom 0.09 eV above r²SCAN's, whose gap is 1.56 eV with the supercell's settings. Unless it is said below, a deep level stays put while those edges move, so its depth changes by that edge's shift.", "The level (+1/0) is shallow: no deeper state of its electron was found by a search that began in PBEsol, and a hydrogen-like model with a calculated band mass of 0.58 free-electron masses binds it by roughly 0.038 eV.", "At a charge of +1, it has 8 S at 2.94 to 3.46 Å and 3 Cu at 3.45 to 3.56 Å, where Sr had 8 S at 2.98 to 3.48 Å and 3 Cu at 3.49 to 3.59 Å.", "Where La has a partly filled d or f shell, its levels are less sure, since r²SCAN misplaces such a shell. At a charge of −1 the extra electrons spread widely from each of the search's usual starting structures that settled in PBEsol, whose conduction band lies too low. So four distorted starting structures were relaxed again at a k-point where that band lies 0.51 eV higher. None gave a settled structure with those electrons localised in the gap. A DX centre isn't ruled out.", "With the Fermi level at the valence-band top, the formation energy is 3.79 eV at a charge of −1. By these runs that charge is never stable, and in a larger cell the defect may not keep it.", "With the Fermi level less than 1.06 eV above the valence-band top its energy is below zero, so it would form until it had pushed the Fermi level back.", "The remaining notes are on the crystal's structure and ground state.", "An estimate puts this formula's other structure higher. It rests on a stored DFT result in our DFT code's r²SCAN+rVV10, shifted by a fit to the scale of our DFT code's r²SCAN. Only the shift depends on a structure that a learned potential relaxed."], "on_the_method": {"known_error": "Twenty donors' levels were 0.15 eV from measured ones on average, but the seven deeper than 0.1 eV were 0.4 off and the worst 1.4; formation energies were 0.5 eV off for Schottky and Frenkel pairs, nearly all in halides, and a like calculation of neutral oxygen vacancies was 0.8 eV off."}}, "run_times": {"this_property": ["Our DFT code, r²SCAN single point (12 atoms, 48 k-points): 11 s on 4 vCPUs (Intel Xeon).", "Our DFT code, HSE06 single point (12 atoms, 48 k-points): 44 s on 16 vCPUs (AMD EPYC).", "Our DFT code, r²SCAN single point with band energies (12 atoms, 96 k-points, bands at 4 k-points): 18 s on 4 vCPUs (Intel Xeon).", "Our DFT code, r²SCAN DFPT Γ-point phonons, permittivity and Born charges with their ground state (12 atoms, 81 k-points, further k-points of its own for the field's response): 51 s on 16 vCPUs (AMD EPYC).", "pydefect, finite-size charge corrections, 12 runs: 2 to 3 s each on 4 vCPUs (Intel Xeon), summing to 26 s.", "Its runs, timed or not, include those on the perfect crystal, and any on an element, but not those behind its hull of competing phases."]}}